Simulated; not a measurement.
{"formula": "Fe2PaWO8", "space_group": "I-4m2", "property": "electric field gradients and quadrupole couplings", "method": {"name": "r²SCAN+U (U = 2.5 eV on Fe and 3 eV on W)", "program": "dft", "known_error": "In our tests on 74 crystals, none a known magnet or with a U, 83 quadrupole couplings lay typically 10% from the measured ones, but small ones can be far off, and in four salts with nearly degenerate d orbitals Fe's Mössbauer splittings were mostly 1.6 to 3 times too large."}, "notes": ["The gradients are for atoms at rest. Vzz is the tensor's principal value of largest size. A coupling is the size of eQVzz/h, for the isotope's tabulated quadrupole moment Q (Stone, IAEA, INDC(NDS)-0833, 2021). A site's number counts its element's sites in the structure's order.", "Spin–orbit coupling is left out, which can move the gradients at and beside Pa and W. In our tests it moved some heavy elements' by next to nothing, and Bi's in Bi₂Se₃ by over half.", "We haven't compared a gradient at W with measurement, so the known error doesn't cover it.", "The gradients are those of the magnetic state, whose order, uneven filling of the orbitals or slight distortion can give a site a gradient or an asymmetry that the structure's symmetry forbids. Where it makes a site's atoms differ, the largest is given. An NQR line leaves out the hyperfine field of that order, which would split it.", "The remaining notes are on the crystal's structure and ground state.", "Few compounds of Pa have been made, so a missing competing phase is likelier than usual.", "In our tests on oxides, the gap in r²SCAN with a U missed measured ones by 0.5 eV on average, and was about as often too wide as too narrow.", "r²SCAN+U can choose the wrong magnetic order, or give one to a crystal that really has none."], "caution": "The crystal's structure or ground state is in some doubt; see the notes after the results.", "structure": {"cell": {"a": 6.565, "c": 6.779}, "sites": [["Fe", "2a", 0, 0, 0], ["Fe", "2c", 0, 0.5, 0.25], ["Pa", "2b", 0, 0, 0.5], ["W", "2d", 0, 0.5, 0.75], ["O", "8i", 0.2072, 0, 0.1872], ["O", "8i", 0.3237, 0, 0.5149]], "relaxed_in": "r²SCAN+U (U = 2.5 eV on Fe and 3 eV on W)", "starting_structure": "a calculated one from the Alexandria database"}, "values": {"sites": {"Fe1": {"Vzz_1e21_V_per_m2": -4.08, "asymmetry": 0.03}, "Fe2": {"Vzz_1e21_V_per_m2": 7.1, "asymmetry": 0.04}, "Pa": {"Vzz_1e21_V_per_m2": null}, "W": {"Vzz_1e21_V_per_m2": 19.5, "asymmetry": 0.04}, "O1": {"Vzz_1e21_V_per_m2": 5.98, "asymmetry": 0.2, "Vzz_axis": "towards a neighbouring W", "isotope": "17O", "quadrupole_coupling_size_MHz": 3.7, "highest_NQR_line_MHz": 1.1}, "O2": {"Vzz_1e21_V_per_m2": 6.34, "asymmetry": 0.51, "isotope": "17O", "quadrupole_coupling_size_MHz": 3.92, "highest_NQR_line_MHz": 1.12}}}, "ground_state": {"method": "r²SCAN+U", "program": "dft", "energy_above_hull_meV_per_atom": 217, "magnetic_order": "antiferromagnetic"}, "notes_on_the_results": {"notes": ["In 10²¹ V/m², Vzz comes out as +83.4 (asymmetry 0.00) at Pa. That isn't given as a value, since the f shell may be partly filled, and this calculation can't be relied on for which of its orbitals are filled.", "By Löwdin's projections, O1's p orbital along the axis of Vzz holds 1.58 electrons, and the two across it 1.71 each on average; O2's p orbital along the axis of Vzz holds 1.56 electrons, and the two across it 1.68 each on average. These counts move charge from anions to cations, so they compare only between sites with like neighbours, and to about 0.03 electron. In our tests an imbalance of under 0.2 electron followed the gradient poorly.", "The remaining notes are on the crystal's structure and ground state.", "In rougher runs, whose k-points may differ, another magnetic order lies only 2.7 meV per Fe above the one that is given, and has a gap in r²SCAN+U that is about 0.3 eV narrower.", "The electrons with a U may settle in several states, and this is the lowest that a search found in this cell."]}, "run_times": {"this_property": ["r²SCAN+U single point with electric field gradients (24 atoms, 128 k-points, spin-polarised): 3.3 min on 16 vCPUs (Intel Xeon).", "r²SCAN+U single point (24 atoms, 128 k-points, spin-polarised): 2.6 min on 16 vCPUs (Intel Xeon).", "Together these used 95 vCPU-minutes."]}}